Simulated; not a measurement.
{"formula": "Ni3Si", "space_group": "Pm-3m", "property": "relaxed structure and ground state", "method": {"name": "optB86b-vdW", "program": "VASP 6.6.1", "in_general": "The crystal is relaxed with density functional theory in VASP, a plane-wave PAW code, using optB86b-vdW, a nonlocal van der Waals functional, with spin. DFT starts from a learned potential's guess (PET-MAD or PET-OMat) where that lies near the starting structure, and from the starting structure too where the guess goes far. A few collinear magnetic orders are tried wherever a moment survives, and the relaxation keeps the starting symmetry unless such an order lowers it. All this is at 0 K, for perfectly ordered crystals, without zero-point energy, spin–orbit coupling or a Hubbard U. VASP gives the energies, forces and stresses, and our own optimiser moves the atoms and the cell, with the stress corrected for the finite cutoff."}, "structure": {"cell": {"a": 3.487}, "sites": [["Ni", "3c", 0, 0.5, 0.5], ["Si", "1a", 0, 0, 0]], "relaxed_in": "optB86b-vdW", "starting_structure": "a calculated one from the Materials Project", "before_relaxation": {"space_group": "Pm-3m", "cell": {"a": 3.464}, "sites": [["Ni", "3c", 0, 0.5, 0.5], ["Si", "1a", 0, 0, 0]]}}, "values": {"volume_Å3_per_atom": 10.6, "density_g_per_cm3": 8.0, "formation_energy_eV_per_atom": -0.457, "band_gap_eV": 0.0, "magnetic_order": "none"}, "notes_on_the_results": {"notes": ["Relaxed Ni₃Si: space group Pm-3m, 4 atoms in the primitive cell, 10.60 Å³ per atom, 8.00 g/cm³", "Neighbours: Ni has 8 Ni at 2.47 Å and 4 Si at 2.47 Å [cuboctahedron]. Si has 12 Ni at 2.47 Å [cuboctahedron]. The shortest Si–Si distance is 3.49 Å.", "Formation energy: −0.457 eV per atom, from ferromagnetic fcc Ni (space group Fm-3m) and Si (space group Fd-3m).", "Magnetism: no moments. No lower state came from starting with parallel spins.", "Band gap (optB86b-vdW): none, so it is a metal. The density of states at the Fermi level, averaged over about 0.1 eV, is 0.50 per eV per atom."]}, "run_times": {"this_calculation": ["VASP, optB86b-vdW single point, 4 runs (4 atoms, light settings): from 20 s (9×9×9 k-mesh) to 38 s (9×9×9 k-mesh, spin-polarised) on 16 vCPUs, summing to 1.9 min.", "The learned potential PET-OMat, finite-difference Hessian to precondition DFT's relaxation, 2 runs (4 atoms): 5 to 6 s each on 4 vCPUs (AMD EPYC).", "VASP, optB86b-vdW relaxation, 2 runs (4 atoms, 3 steps): 49 s (500 k-points) and 85 s (2,916 k-points) on 16 vCPUs (AMD EPYC).", "VASP, optB86b-vdW single point with band energies (4 atoms, 11×11×11 k-mesh, bands at 118 k-points): 35 s on 16 vCPUs (Intel Xeon).", "Together these used 76 vCPU-minutes."]}}